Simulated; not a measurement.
{"material": "amorphous SiO₂/largely crystalline HfO₂ with an oxide layer of 75% Sr and 25% La", "family": "dipole layers between amorphous silica and largely crystalline hafnia", "design": {"dopant": "La", "codopant": "Sr", "share": 75}, "added_cations_1e14_per_cm2": {"La": 1.81, "Sr": 5.44}, "method": "Learned potentials made this structure. NEP89 quenched the two films, and PET-MAD relaxed them, and then, with every mass set to 25 u, melted the middle of the stack at 5000 K, held it at 3200 K for 4.5 ps, cooled it to 1400 K in 9 ps and then to 100 K, and relaxed it. r²SCAN at 500 eV (PAW, Γ point, dipole correction) then relaxed it for up to 12 steps, towards 0.12 eV/Å. Atoms tagged 0 stayed where the potentials put them, and those tagged 2 moved as one body. The undoped stacks' and crystalline oxides' values were calculated beforehand in the DFT code, with the same PAW files. A threshold shift is the vacuum step of a blank, which is the same stack with a layer of HfO₂, less this stack's.", "check_against_measurements": "This method missed its check: for six elements, differences between mean shifts were 0.32 V off, where 0.25 was allowed and predicting no change gives 0.44. That supports a large change's direction, and not its size. The other quantities are unchecked. Measured with Sr alone, in other stacks: the most negative of five caps of unknown dose (Kirsch et al., Applied Physics Letters, 2008), whose shifts were 0.25 to 0.6 V in size (Sivasubramani et al., VLSI Symposium 2007).", "limits": "There is no silicon channel, gate metal or fixed charge, and the layer was put at the interface by hand. The potentials have no explicit long-range electrostatics. PET-MAD's energies favour large dipoles more than r²SCAN's do, so it probably exaggerates differences between layers. The slab's free faces can set its gap. The melt's height is fixed by an assumed volume for each oxide, which the added thickness mostly repeats.", "note": "This is one small glass. Its step scatters from glass to glass by 0.6 to 1.2 V, depending on the layer, so only the mean of many is a prediction. A state's shares are as the DFT code divides it among the atoms, and another division would give other shares.", "zero_of_the_shifts": "The blank only adds HfO₂ to HfO₂, which should shift nothing, yet its vacuum step lies 0.26 ± 0.05 V from that of the stack with no layer, for an unknown cause. So the zero of these shifts is unsure by about that much, and those from the blank were mostly more negative than the measured ones.", "threshold_shift_of_all_cells_V": {"mean": -1.017, "standard_error": 0.077, "cells": 128, "mean_from_the_stack_with_no_layer": -0.752}, "r2SCAN": {"vacuum_step_hafnia_less_silica_eV": -0.16, "slab_gap_eV": 3.868, "highest_filled_state_shares": {"Si": 0.0, "O": 0.96, "Hf": 0.04, "Sr": 0.0, "La": 0.0}, "lowest_empty_state_shares": {"Si": 0.06, "O": 0.34, "Hf": 0.03, "Sr": 0.03, "La": 0.54}, "threshold_shift_V": -2.242, "largest_force_left_eV_per_angstrom": 0.117, "dopants": {"La": {"effective_coordination_number": 4.47, "oxygen_bond_angstrom": 2.369, "share_of_its_oxygens_on_Si": 0.5, "share_of_its_oxygens_on_Hf": 0.5}, "Sr": {"effective_coordination_number": 5.85, "oxygen_bond_angstrom": 2.55, "share_of_its_oxygens_on_Si": 0.47, "share_of_its_oxygens_on_Hf": 0.64}}, "Si_O_Si_bridges": 42, "oxygens_on_one_Si": 12, "O_O_bonds": 0}, "structure_from_the_learned_potentials": {"cell_angstrom": [10.5, 10.5, 29.0], "elements": "Si O O O O O Si Si Si O O Si O O O O Si O Si O O Si Si O O O Si O O Si O O Si Si O Si O Si O O Si Si Si O O O O O Si O O O O O O O O O Si O O O Si O Si O Si O O O Si O Hf Hf Hf O O O O O O O O O O O O Hf Hf Hf O O Hf Hf Hf O Hf Hf O Hf Hf O O O O O Hf O O O Hf Hf O Hf O O O Hf O Hf O O O O O O O O Hf O O O O O O Hf Hf Hf O Hf O O O O Sr Sr O O Sr O Sr Sr O O O O La Sr O La O", "tags": "11100010111010010101100000010100011110001100100101010010101101101001010122221122211221111112112221212121112211112111221221111222221221212221112211111111111111111", "positions_angstrom": [[7.645, 5.282, 10.882], [8.885, 5.172, 9.824], [3.76, 0.015, 9.31], [1.648, 9.165, 5.561], [3.771, 7.743, 5.183], [7.476, 1.032, 5.824], [3.702, 1.499, 12.136], [8.667, 5.42, 8.237], [6.034, 7.866, 11.166], [7.196, 0.899, 12.89], [6.559, 4.036, 10.588], [5.131, 8.196, 5.97], [3.229, 1.218, 15.581], [7.151, 5.95, 8.117], [3.136, 3.356, 7.126], [5.103, 7.309, 12.332], [9.757, 3.975, 6.214], [6.969, 6.734, 10.562], [4.71, 3.02, 7.098], [4.459, 2.337, 11.022], [1.915, 4.468, 9.263], [0.182, 9.459, 6.177], [2.316, 7.725, 5.879], [6.136, 0.165, 7.846], [9.752, 8.157, 5.839], [8.655, 4.036, 7.403], [6.038, 0.501, 6.286], [4.651, 0.144, 12.367], [9.465, 2.635, 5.409], [2.715, 5.44, 10.317], [4.958, 1.707, 6.16], [1.26, 6.576, 5.46], [10.224, 6.617, 6.024], [6.237, 0.131, 11.858], [0.906, 4.002, 18.371], [5.109, 3.482, 10.102], [3.328, 5.928, 14.1], [5.891, 5.716, 7.128], [1.317, 1.88, 8.428], [0.708, 3.971, 6.932], [5.309, 10.251, 9.208], [7.298, 1.623, 14.432], [0.189, 0.71, 8.586], [9.818, 6.382, 7.596], [0.658, 6.431, 14.014], [0.458, 9.828, 7.753], [9.933, 0.17, 5.461], [0.224, 0.335, 10.188], [9.016, 1.282, 6.177], [4.163, 4.752, 10.505], [6.062, 6.858, 5.954], [10.475, 10.407, 12.819], [9.345, 1.273, 7.798], [4.539, 5.926, 8.02], [3.093, 6.992, 9.776], [2.402, 7.455, 7.489], [10.469, 2.499, 11.902], [9.585, 5.311, 5.286], [4.257, 2.245, 14.967], [1.964, 5.746, 11.735], [4.741, 8.423, 7.541], [6.283, 0.542, 10.316], [2.079, 6.539, 13.228], [5.104, 2.772, 8.642], [0.441, 1.033, 11.728], [5.697, 9.625, 5.463], [1.774, 3.389, 7.997], [7.994, 5.276, 12.417], [5.662, 4.224, 6.528], [7.635, 3.145, 14.276], [3.788, 7.325, 8.296], [5.354, 8.663, 9.918], [4.377, 4.382, 23.377], [7.877, 9.634, 23.396], [6.126, 1.717, 22.281], [7.877, 0.602, 22.003], [2.45, 6.299, 20.125], [2.579, 8.082, 13.024], [6.128, 8.34, 23.765], [4.378, 3.128, 21.792], [7.88, 8.383, 21.81], [7.991, 6.446, 17.773], [6.223, 1.688, 20.188], [6.124, 5.529, 23.81], [6.123, 0.283, 23.817], [5.73, 1.499, 14.959], [8.42, 2.298, 17.712], [2.096, 8.353, 17.56], [3.958, 5.446, 16.394], [6.839, 7.459, 16.541], [6.833, 9.087, 17.663], [4.377, 0.601, 21.995], [4.406, 7.862, 14.257], [0.607, 5.609, 19.529], [4.376, 9.636, 23.392], [0.876, 0.602, 21.996], [0.876, 4.383, 23.383], [7.8, 5.88, 19.594], [4.379, 8.381, 21.809], [7.941, 2.745, 19.592], [7.875, 4.381, 23.381], [9.797, 4.973, 16.076], [2.626, 0.286, 23.813], [5.487, 6.355, 15.182], [9.639, 1.492, 20.087], [6.457, 4.222, 19.474], [2.628, 6.971, 22.29], [9.623, 3.09, 23.756], [2.246, 6.412, 16.536], [0.52, 1.348, 17.495], [4.334, 6.388, 19.374], [4.539, 2.843, 19.449], [9.63, 8.342, 23.766], [10.117, 3.214, 17.041], [1.368, 9.782, 18.837], [9.161, 4.362, 19.541], [7.877, 5.857, 21.997], [9.626, 1.72, 22.285], [6.168, 8.79, 14.788], [9.628, 6.973, 22.291], [2.628, 5.53, 23.81], [0.561, 8.945, 16.184], [9.544, 6.765, 20.218], [0.21, 2.573, 15.233], [3.903, 4.56, 18.398], [2.628, 3.09, 23.748], [0.872, 3.129, 21.799], [9.628, 0.285, 23.817], [2.627, 1.719, 22.279], [7.876, 3.13, 21.796], [5.226, 6.518, 17.55], [9.626, 5.53, 23.811], [0.878, 5.854, 21.996], [0.498, 7.021, 18.059], [0.877, 8.38, 21.809], [0.022, 6.758, 16.013], [0.876, 9.636, 23.392], [6.127, 6.972, 22.289], [6.125, 3.088, 23.75], [1.039, 1.12, 19.391], [6.097, 6.995, 20.173], [4.622, 1.446, 18.207], [4.378, 5.855, 21.992], [2.627, 8.342, 23.763], [9.81, 4.112, 13.549], [5.81, 4.687, 13.423], [8.706, 7.68, 15.511], [6.888, 9.103, 11.914], [9.08, 10.129, 17.573], [3.83, 2.504, 13.401], [5.408, 9.706, 19.867], [5.058, 10.326, 16.584], [4.457, 3.701, 15.566], [3.425, 8.7, 15.852], [3.749, 8.23, 18.746], [2.734, 1.91, 20.12], [1.093, 0.576, 15.124], [2.466, 9.191, 10.806], [2.191, 0.956, 11.913], [8.476, 9.172, 13.804], [8.255, 0.533, 15.19]]}, "structure_after_r2SCAN": {"cell_angstrom": [10.5, 10.5, 29.0], "elements": "Si O O O O O Si Si Si O O Si O O O O Si O Si O O Si Si O O O Si O O Si O O Si Si O Si O Si O O Si Si Si O O O O O Si O O O O O O O O O Si O O O Si O Si O Si O O O Si O Hf Hf Hf O O O O O O O O O O O O Hf Hf Hf O O Hf Hf Hf O Hf Hf O Hf Hf O O O O O Hf O O O Hf Hf O Hf O O O Hf O Hf O O O O O O O O Hf O O O O O O Hf Hf Hf O Hf O O O O Sr Sr O O Sr O Sr Sr O O O O La Sr O La O", "tags": "11100010111010010101100000010100011110001100100101010010101101101001010122221122211221111112112221212121112211112111221221111222221221212221112211111111111111111", "positions_angstrom": [[7.7, 5.136, 10.917], [8.905, 5.123, 9.81], [3.821, -0.169, 9.405], [1.648, 9.165, 5.561], [3.771, 7.743, 5.183], [7.476, 1.032, 5.824], [3.803, 1.369, 12.147], [8.667, 5.42, 8.237], [6.084, 7.787, 11.121], [7.287, 0.76, 12.88], [6.603, 3.912, 10.6], [5.131, 8.196, 5.97], [3.342, 0.888, 15.501], [7.151, 5.95, 8.117], [3.136, 3.356, 7.126], [5.0, 7.376, 12.204], [9.757, 3.975, 6.214], [6.997, 6.578, 10.663], [4.71, 3.02, 7.098], [4.483, 2.267, 11.022], [1.937, 4.46, 9.244], [0.182, 9.459, 6.177], [2.316, 7.725, 5.879], [6.136, 0.165, 7.846], [9.752, 8.157, 5.839], [8.655, 4.036, 7.403], [6.038, 0.501, 6.286], [4.736, -0.0, 12.312], [9.465, 2.635, 5.409], [2.764, 5.403, 10.299], [4.958, 1.707, 6.16], [1.26, 6.576, 5.46], [10.224, 6.617, 6.024], [6.332, 0.006, 11.846], [1.104, 3.706, 18.241], [5.132, 3.419, 10.121], [3.397, 5.706, 14.022], [5.891, 5.716, 7.128], [1.317, 1.88, 8.428], [0.708, 3.971, 6.932], [5.377, 10.157, 9.218], [7.422, 1.356, 14.469], [0.189, 0.71, 8.586], [9.818, 6.382, 7.596], [0.702, 6.148, 13.996], [0.458, 9.828, 7.753], [9.933, 0.17, 5.461], [0.271, 0.282, 10.162], [9.016, 1.282, 6.177], [4.205, 4.705, 10.487], [6.062, 6.858, 5.954], [10.594, 10.221, 12.735], [9.345, 1.273, 7.798], [4.539, 5.926, 8.02], [3.122, 6.967, 9.776], [2.402, 7.455, 7.489], [10.516, 2.373, 11.882], [9.585, 5.311, 5.286], [4.422, 1.942, 15.039], [1.985, 5.659, 11.696], [4.741, 8.423, 7.541], [6.363, 0.453, 10.312], [2.115, 6.343, 13.231], [5.104, 2.772, 8.642], [0.518, 0.92, 11.716], [5.697, 9.625, 5.463], [1.774, 3.389, 7.997], [8.082, 5.056, 12.438], [5.662, 4.224, 6.528], [7.746, 2.888, 14.37], [3.788, 7.325, 8.296], [5.583, 8.552, 9.786], [4.454, 3.868, 23.224], [7.954, 9.12, 23.242], [6.204, 1.203, 22.127], [7.954, 0.088, 21.85], [2.514, 6.048, 19.986], [2.548, 7.909, 13.113], [6.206, 7.826, 23.611], [4.455, 2.615, 21.639], [7.958, 7.87, 21.657], [8.053, 6.055, 17.611], [6.263, 1.165, 19.989], [6.202, 5.015, 23.657], [6.201, -0.231, 23.663], [5.879, 1.169, 15.022], [8.486, 1.788, 17.562], [2.189, 8.045, 17.457], [4.056, 5.164, 16.347], [6.921, 7.168, 16.436], [6.99, 8.757, 17.628], [4.454, 0.087, 21.842], [4.465, 7.63, 14.219], [0.738, 5.271, 19.375], [4.454, 9.122, 23.239], [0.954, 0.089, 21.843], [0.954, 3.869, 23.23], [7.88, 5.37, 19.39], [4.456, 7.867, 21.656], [7.987, 2.234, 19.417], [7.953, 3.868, 23.228], [9.889, 4.657, 16.053], [2.704, -0.228, 23.66], [5.57, 6.089, 15.082], [9.678, 1.028, 19.957], [6.548, 3.738, 19.357], [2.706, 6.458, 22.136], [9.701, 2.576, 23.603], [2.358, 6.134, 16.496], [0.642, 1.056, 17.462], [4.399, 6.19, 19.266], [4.648, 2.562, 19.274], [9.707, 7.828, 23.613], [10.183, 2.901, 17.052], [1.375, 9.398, 18.75], [9.229, 3.85, 19.142], [7.955, 5.343, 21.844], [9.703, 1.206, 22.131], [6.24, 8.532, 14.768], [9.706, 6.459, 22.138], [2.706, 5.016, 23.657], [0.64, 8.645, 16.099], [9.59, 6.23, 20.079], [0.286, 2.286, 15.227], [4.008, 4.361, 18.355], [2.705, 2.576, 23.595], [0.95, 2.616, 21.645], [9.705, -0.229, 23.664], [2.704, 1.205, 22.126], [7.954, 2.616, 21.642], [5.312, 6.286, 17.455], [9.704, 5.016, 23.657], [0.956, 5.341, 21.843], [0.553, 6.724, 17.969], [0.955, 7.866, 21.656], [0.047, 6.461, 15.978], [0.954, 9.123, 23.238], [6.205, 6.458, 22.136], [6.203, 2.574, 23.596], [1.132, 0.715, 19.334], [6.231, 6.538, 20.03], [4.82, 1.592, 17.722], [4.456, 5.341, 21.839], [2.704, 7.828, 23.61], [9.885, 3.872, 13.598], [5.944, 4.325, 13.474], [8.763, 7.374, 15.399], [6.981, 8.978, 11.873], [9.236, 9.802, 17.514], [4.056, 2.287, 13.449], [5.961, 9.115, 19.908], [5.118, 10.01, 16.697], [4.604, 3.436, 15.559], [3.501, 8.455, 15.809], [3.896, 8.051, 18.638], [2.894, 1.428, 19.93], [1.192, 0.305, 15.085], [2.496, 9.065, 10.966], [2.27, 0.882, 11.936], [8.578, 8.922, 13.745], [8.419, 0.232, 15.113]]}, "run_times": ["melt and quench of 2 cells with the learned potential PET-MAD, 64 runs (161 atoms): 2,054 to 5,359 s each on 4 vCPUs (AMD EPYC, Intel Xeon).", "r²SCAN relaxation, 128 runs (161 atoms): 134 to 1,491 s each on 16 vCPUs (AMD EPYC, Intel Xeon).", "HSE06 single point, 4 runs (161 atoms): 350 to 534 s each on 16 vCPUs (AMD EPYC)."]}